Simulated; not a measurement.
{"material": "amorphous Ho₀.₆Al₀.₄O₁.₅ on 3C-SiC", "family": "amorphous insulators on silicon, germanium and other cubic channels", "design": {"channel": "3C-SiC", "host": "Ho", "guest": "Al", "share": 0.4, "nitrogen": 0}, "what": "one periodic stack of amorphous Ho₀.₆Al₀.₄O₁.₅ and 3C-SiC(001), with two interfaces", "formula": "Al14Ho20C60O71Si70", "method": "A stack is periodic, with two abrupt interfaces on 3C-SiC(001), and has no native oxide, interlayer, hydrogen or fixed charge. Both of the channel's faces end in Si. The insulator has just enough extra anions to take the electrons of the faces' cut bonds. The insulator was melted and quenched between the faces by the learned potential PET-MAD, with every mass set to 25 u, under restraints that keep the channel whole, its back bonds free of anions, the anions apart and the film unpolarised. Then r²SCAN relaxed it for up to about eight steps at one k-point, with the channel's inner planes held, and lined up the two sides by the potentials at their atoms. The insulator's edges are medians over 6 cells of the glass alone, which PET-MAD quenched and r²SCAN relaxed. They are from PBE0 with 1/ε∞ of exact exchange, in one snapshot of PET-MAD's zero-point and 300 K vibrations. The channel's edges are HSE06's at r²SCAN's lattice, with the valence edge raised as spin–orbit coupling raises r²SCAN's. The code is our DFT code, but for the channel's lattice and spin–orbit shift and the glass's ε∞, which are VASP's.", "check_against_measurements": {"summary": "This method failed its check, against internal photoemission from one group on 12 channels and photoemission from seven groups on silicon. Between channels, a change in the insulator's conduction edge over the channel's valence edge was 0.68 eV off (root mean square), where 0.5 was allowed and predicting no change gives 0.70. A change of insulator was 0.69 eV off for electrons, against 0.64, and 0.87 for holes, against 0.92. Without silica, both were about twice as far off as predicting no change. Against internal photoemission, the conduction edges of insulators other than silica lay 0.5 eV too low on silicon, on average, and 0.5 eV too high on germanium. Barriers for holes were 0.7 eV too high on average, and Al₂O₃'s and HfO₂'s on silicon 0.9 to 2.3 eV too high. Nine of the alloy channels weren't compared, SiGe among them. The channel's gap, which the barrier for electrons subtracts, is unchecked, as are the density, the permittivity and the bonds.", "properties": {}}, "known_limit": "Where our DFT code holds a lanthanide's 4f shell in the core, it uses pslibrary's PAW files with an added f projector. That projector was set by agreement with VASP, so a repeat in VASP isn't wholly independent.", "caveats": ["The potential feels no long-range field, and it sets where the ions near the interface end up, and so the interface's dipole. Melting eight pairs again in r²SCAN moved their mean barriers by up to 0.7 eV, and the standard errors leave that out.", "A stack has a gap if r²SCAN gives it over 0.3 eV at its one k-point. The others are averaged in, and the mean is unsound if they are the majority.", "The learned potential treated Ho as Y. DFT has Ho with its 4f shell in the core, so the edges leave out any 4f levels.", "By our own rule, a cell is partly crystallised if its cations' strongest Bragg peak is over half a perfect crystal's. Glassy ones have 0.15 to 0.4 of it, and some lie between.", "The hybrid's gaps of these glasses can miss those of real films by about 2 eV either way. Silica's is 9.9 eV against a measured 8.9 (Afanas'ev and Stesmans, 2000)."], "this_stack": {"electron_barrier_ev": 3.471, "hole_barrier_ev": 0.447, "r2scan_gap_at_one_k_point_ev": 1.855}, "mean_of_all_stacks": {"electron_barrier_ev": 2.908, "hole_barrier_ev": 1.012, "percent_with_a_gap": 100.0}, "partly_crystallised": false, "strongest_bragg_peak_of_the_cations": 0.319, "mean_atom_of_the_channel_faces": {"bonds_to_insulator_anions": 2.0, "bonds_to_insulator_cations": 0.0, "bonds_along_the_face": 0.0, "share_with_under_four_bonds": 0.0}, "largest_force_left_ev_angstrom": 0.081, "quench_ps": 13.8, "structure_from_learned_potential": {"lattice_angstrom": [[8.708, 4.354, 0.0], [-4.354, 8.708, 0.0], [0.0, 0.0, 29.543]], "sites_fractional": [["Si", 0.9838, 0.999, 0.4354], ["Si", 0.2707, 0.0859, 0.4486], ["Si", 0.1677, 0.4023, 0.4496], ["Si", 0.5154, 0.508, 0.4458], ["Si", 0.431, 0.8053, 0.446], ["Si", 0.7091, 0.9045, 0.4375], ["Si", 0.6109, 0.2065, 0.4416], ["Si", 0.891, 0.2972, 0.4357], ["Si", 0.7995, 0.6005, 0.4363], ["Si", 0.0731, 0.7096, 0.4441], ["C", 0.2493, 0.2532, 0.4132], ["C", 0.3477, 0.9484, 0.4095], ["C", 0.4545, 0.6514, 0.408], ["C", 0.5508, 0.3548, 0.4067], ["C", 0.6503, 0.0551, 0.4044], ["C", 0.7505, 0.7518, 0.4022], ["C", 0.8492, 0.4505, 0.402], ["C", 0.9415, 0.1496, 0.4009], ["C", 0.0437, 0.8498, 0.4025], ["C", 0.147, 0.5559, 0.4103], ["Si", 0.1005, 0.2007, 0.369], ["Si", 0.2008, 0.8981, 0.369], ["Si", 0.3004, 0.6012, 0.3712], ["Si", 0.3983, 0.3012, 0.3714], ["Si", 0.4963, 0.0016, 0.3694], ["Si", 0.5988, 0.6998, 0.3675], ["Si", 0.6971, 0.4004, 0.3671], ["Si", 0.7954, 0.1001, 0.3656], ["Si", 0.8988, 0.7994, 0.3658], ["Si", 0.002, 0.502, 0.368], ["C", 0.15, 0.05, 0.3316], ["C", 0.45, 0.15, 0.3316], ["C", 0.35, 0.45, 0.3316], ["C", 0.65, 0.55, 0.3316], ["C", 0.55, 0.85, 0.3316], ["C", 0.85, 0.95, 0.3316], ["C", 0.75, 0.25, 0.3316], ["C", 0.05, 0.35, 0.3316], ["C", 0.95, 0.65, 0.3316], ["C", 0.25, 0.75, 0.3316], ["Si", 0.0, 0.0, 0.2948], ["Si", 0.3, 0.1, 0.2948], ["Si", 0.2, 0.4, 0.2948], ["Si", 0.5, 0.5, 0.2948], ["Si", 0.4, 0.8, 0.2948], ["Si", 0.7, 0.9, 0.2948], ["Si", 0.6, 0.2, 0.2948], ["Si", 0.9, 0.3, 0.2948], ["Si", 0.8, 0.6, 0.2948], ["Si", 0.1, 0.7, 0.2948], ["C", 0.25, 0.25, 0.2579], ["C", 0.35, 0.95, 0.2579], ["C", 0.45, 0.65, 0.2579], ["C", 0.55, 0.35, 0.2579], ["C", 0.65, 0.05, 0.2579], ["C", 0.75, 0.75, 0.2579], ["C", 0.85, 0.45, 0.2579], ["C", 0.95, 0.15, 0.2579], ["C", 0.05, 0.85, 0.2579], ["C", 0.15, 0.55, 0.2579], ["Si", 0.1, 0.2, 0.2211], ["Si", 0.2, 0.9, 0.2211], ["Si", 0.3, 0.6, 0.2211], ["Si", 0.4, 0.3, 0.2211], ["Si", 0.5, 1.0, 0.2211], ["Si", 0.6, 0.7, 0.2211], ["Si", 0.7, 0.4, 0.2211], ["Si", 0.8, 0.1, 0.2211], ["Si", 0.9, 0.8, 0.2211], ["Si", 1.0, 0.5, 0.2211], ["C", 0.15, 0.05, 0.1842], ["C", 0.45, 0.15, 0.1842], ["C", 0.35, 0.45, 0.1842], ["C", 0.65, 0.55, 0.1842], ["C", 0.55, 0.85, 0.1842], ["C", 0.85, 0.95, 0.1842], ["C", 0.75, 0.25, 0.1842], ["C", 0.05, 0.35, 0.1842], ["C", 0.95, 0.65, 0.1842], ["C", 0.25, 0.75, 0.1842], ["Si", 0.0, 0.0, 0.1474], ["Si", 0.3, 0.1, 0.1474], ["Si", 0.2, 0.4, 0.1474], ["Si", 0.5, 0.5, 0.1474], ["Si", 0.4, 0.8, 0.1474], ["Si", 0.7, 0.9, 0.1474], ["Si", 0.6, 0.2, 0.1474], ["Si", 0.9, 0.3, 0.1474], ["Si", 0.8, 0.6, 0.1474], ["Si", 0.1, 0.7, 0.1474], ["C", 0.25, 0.25, 0.1105], ["C", 0.35, 0.95, 0.1105], ["C", 0.45, 0.65, 0.1105], ["C", 0.55, 0.35, 0.1105], ["C", 0.65, 0.05, 0.1105], ["C", 0.75, 0.75, 0.1105], ["C", 0.85, 0.45, 0.1105], ["C", 0.95, 0.15, 0.1105], ["C", 0.05, 0.85, 0.1105], ["C", 0.15, 0.55, 0.1105], ["Si", 0.0966, 0.1979, 0.071], ["Si", 0.203, 0.8991, 0.0719], ["Si", 0.3017, 0.5969, 0.0756], ["Si", 0.4004, 0.2996, 0.0757], ["Si", 0.4969, 0.9992, 0.0735], ["Si", 0.5976, 0.7009, 0.0745], ["Si", 0.7012, 0.3998, 0.0747], ["Si", 0.804, 0.1018, 0.0725], ["Si", 0.9015, 0.8016, 0.0747], ["Si", 0.998, 0.4984, 0.0746], ["C", 0.1532, 0.046, 0.0294], ["C", 0.4508, 0.1537, 0.0387], ["C", 0.3501, 0.4473, 0.0386], ["C", 0.6493, 0.5505, 0.0389], ["C", 0.5431, 0.8484, 0.0346], ["C", 0.8562, 0.9493, 0.0355], ["C", 0.7524, 0.2546, 0.0357], ["C", 0.0421, 0.3515, 0.0346], ["C", 0.9497, 0.6501, 0.0392], ["C", 0.2543, 0.741, 0.0378], ["Si", 0.0048, 0.9682, 0.9922], ["Si", 0.3052, 0.13, 0.998], ["Si", 0.1963, 0.4071, 0.0031], ["Si", 0.5048, 0.4861, 0.004], ["Si", 0.4006, 0.7675, 0.9978], ["Si", 0.6998, 0.9011, 0.0034], ["Si", 0.6021, 0.1966, 0.0024], ["Si", 0.8854, 0.3277, 0.9943], ["Si", 0.7948, 0.6167, 0.0041], ["Si", 0.1042, 0.6837, 0.0044], ["O", 0.1099, 0.0543, 0.4648], ["O", 0.1054, 0.9134, 0.8098], ["O", 0.749, 0.7586, 0.9763], ["Ho", 0.6692, 0.3964, 0.5332], ["O", 0.9788, 0.3905, 0.7521], ["O", 0.0607, 0.8128, 0.9733], ["Al", 0.7343, 0.6544, 0.5965], ["O", 0.283, 0.0239, 0.8799], ["O", 0.0957, 0.2719, 0.8255], ["Ho", 0.2619, 0.7492, 0.791], ["Ho", 0.9383, 0.8127, 0.5454], ["Ho", 0.7847, 0.5269, 0.7544], ["O", 0.8799, 0.1548, 0.7469], ["O", 0.8801, 0.6463, 0.6975], ["Ho", 0.2067, 0.3999, 0.7319], ["O", 0.8757, 0.9931, 0.5829], ["O", 0.1485, 0.4898, 0.5831], ["O", 0.3219, 0.0456, 0.5004], ["O", 0.8497, 0.9483, 0.4666], ["Al", 0.9172, 0.2964, 0.7015], ["O", 0.3546, 0.3086, 0.558], ["O", 0.8399, 0.6955, 0.7992], ["O", 0.9137, 0.6772, 0.6015], ["O", 0.6547, 0.7584, 0.6399], ["O", 0.0622, 0.3693, 0.6705], ["Ho", 0.7639, 0.0195, 0.8977], ["Ho", 0.6326, 0.1731, 0.8048], ["O", 0.4732, 0.7079, 0.8137], ["Al", 0.7508, 0.0817, 0.7019], ["O", 0.1883, 0.4601, 0.5014], ["O", 0.4229, 0.2219, 0.825], ["O", 0.6642, 0.4877, 0.6008], ["O", 0.7147, 0.7744, 0.5519], ["O", 0.7578, 0.256, 0.4665], ["O", 0.1485, 0.0822, 0.6293], ["O", 0.871, 0.4643, 0.5317], ["Ho", 0.7923, 0.3868, 0.8896], ["O", 0.2318, 0.7106, 0.8655], ["Al", 0.4425, 0.1593, 0.5402], ["Al", 0.0327, 0.4063, 0.5441], ["O", 0.4643, 0.6224, 0.9741], ["O", 0.836, 0.4842, 0.9739], ["O", 0.113, 0.7932, 0.4896], ["O", 0.612, 0.7138, 0.7311], ["O", 0.5771, 0.8643, 0.4669], ["O", 0.1701, 0.8643, 0.5702], ["O", 0.6621, 0.0508, 0.9766], ["Ho", 0.2233, 0.2965, 0.6193], ["O", 0.3967, 0.6007, 0.5847], ["O", 0.9679, 0.0163, 0.9421], ["Al", 0.2539, 0.8759, 0.5188], ["O", 0.636, 0.2134, 0.8883], ["O", 0.3481, 0.8814, 0.6558], ["O", 0.6035, 0.1476, 0.7334], ["Ho", 0.4739, 0.6614, 0.8838], ["O", 0.8713, 0.1658, 0.6592], ["Al", 0.5518, 0.8253, 0.7767], ["Ho", 0.6186, 0.2982, 0.6431], ["O", 0.0223, 0.3293, 0.4666], ["O", 0.5505, 0.3429, 0.975], ["O", 0.2532, 0.1824, 0.738], ["Ho", 0.2431, 0.1048, 0.8055], ["O", 0.6135, 0.198, 0.5681], ["O", 0.9559, 0.5422, 0.875], ["O", 0.6865, 0.5861, 0.8813], ["Ho", 0.1013, 0.8765, 0.8873], ["O", 0.5146, 0.1918, 0.4842], ["O", 0.753, 0.3794, 0.6968], ["O", 0.2189, 0.5363, 0.7883], ["O", 0.3612, 0.4616, 0.892], ["O", 0.4112, 0.0162, 0.5779], ["Ho", 0.1623, 0.482, 0.8549], ["O", 0.2443, 0.2739, 0.9735], ["O", 0.3962, 0.9198, 0.7613], ["O", 0.8819, 0.8379, 0.8737], ["Al", 0.4068, 0.9543, 0.9158], ["O", 0.8848, 0.2574, 0.9461], ["Ho", 0.4204, 0.255, 0.8959], ["Al", 0.9311, 0.2583, 0.7971], ["O", 0.4043, 0.2909, 0.6641], ["O", 0.0262, 0.2498, 0.5733], ["Al", 0.2657, 0.9576, 0.61], ["Al", 0.835, 0.6694, 0.8578], ["Ho", 0.0488, 0.5884, 0.6505], ["O", 0.1515, 0.5468, 0.9751], ["O", 0.7783, 0.3611, 0.8124], ["Al", 0.7442, 0.7643, 0.6925], ["O", 0.3355, 0.8312, 0.9524], ["O", 0.2484, 0.5893, 0.6875], ["O", 0.9283, 0.6515, 0.4662], ["O", 0.6593, 0.9445, 0.8042], ["Al", 0.3226, 0.4893, 0.5448], ["Ho", 0.4261, 0.6728, 0.6506], ["Ho", 0.8802, 0.9221, 0.789], ["O", 0.6221, 0.0629, 0.6556], ["Al", 0.973, 0.1183, 0.6103], ["O", 0.4017, 0.0896, 0.9552], ["Ho", 0.4142, 0.0706, 0.7014], ["Ho", 0.6466, 0.9659, 0.5907], ["O", 0.4492, 0.4757, 0.4942], ["O", 0.5624, 0.8883, 0.9005], ["O", 0.6692, 0.5528, 0.4667], ["O", 0.86, 0.1148, 0.836], ["O", 0.8064, 0.9158, 0.7146], ["O", 0.3616, 0.7597, 0.4922]]}, "structure_after_r2scan": {"lattice_angstrom": [[8.708, 4.354, 0.0], [-4.354, 8.708, 0.0], [0.0, 0.0, 29.543]], "sites_fractional": [["Si", 0.985, 0.999, 0.4359], ["Si", 0.2742, 0.0842, 0.4492], ["Si", 0.1704, 0.4003, 0.4499], ["Si", 0.517, 0.5055, 0.446], ["Si", 0.4317, 0.8032, 0.4456], ["Si", 0.7098, 0.9036, 0.4375], ["Si", 0.6113, 0.2049, 0.4415], ["Si", 0.8913, 0.2969, 0.4356], ["Si", 0.8004, 0.5994, 0.4367], ["Si", 0.0743, 0.7088, 0.4448], ["C", 0.2509, 0.2519, 0.4132], ["C", 0.3489, 0.9475, 0.4093], ["C", 0.4562, 0.6496, 0.4078], ["C", 0.5519, 0.3534, 0.4065], ["C", 0.6511, 0.0541, 0.4041], ["C", 0.7515, 0.7509, 0.4023], ["C", 0.8493, 0.4503, 0.4019], ["C", 0.9419, 0.1489, 0.401], ["C", 0.0447, 0.8491, 0.4029], ["C", 0.1485, 0.5553, 0.4107], ["Si", 0.1011, 0.2003, 0.3696], ["Si", 0.201, 0.8981, 0.3694], ["Si", 0.3011, 0.6008, 0.3715], ["Si", 0.3989, 0.3007, 0.3717], ["Si", 0.4968, 0.0012, 0.3696], ["Si", 0.5996, 0.6995, 0.3678], ["Si", 0.6975, 0.4004, 0.3673], ["Si", 0.7961, 0.1001, 0.3658], ["Si", 0.8996, 0.7992, 0.3662], ["Si", 0.0026, 0.5018, 0.3685], ["C", 0.15, 0.05, 0.3316], ["C", 0.45, 0.15, 0.3316], ["C", 0.35, 0.45, 0.3316], ["C", 0.65, 0.55, 0.3316], ["C", 0.55, 0.85, 0.3316], ["C", 0.85, 0.95, 0.3316], ["C", 0.75, 0.25, 0.3316], ["C", 0.05, 0.35, 0.3316], ["C", 0.95, 0.65, 0.3316], ["C", 0.25, 0.75, 0.3316], ["Si", 0.0, 0.0, 0.2948], ["Si", 0.3, 0.1, 0.2948], ["Si", 0.2, 0.4, 0.2948], ["Si", 0.5, 0.5, 0.2948], ["Si", 0.4, 0.8, 0.2948], ["Si", 0.7, 0.9, 0.2948], ["Si", 0.6, 0.2, 0.2948], ["Si", 0.9, 0.3, 0.2948], ["Si", 0.8, 0.6, 0.2948], ["Si", 0.1, 0.7, 0.2948], ["C", 0.25, 0.25, 0.2579], ["C", 0.35, 0.95, 0.2579], ["C", 0.45, 0.65, 0.2579], ["C", 0.55, 0.35, 0.2579], ["C", 0.65, 0.05, 0.2579], ["C", 0.75, 0.75, 0.2579], ["C", 0.85, 0.45, 0.2579], ["C", 0.95, 0.15, 0.2579], ["C", 0.05, 0.85, 0.2579], ["C", 0.15, 0.55, 0.2579], ["Si", 0.1, 0.2, 0.2211], ["Si", 0.2, 0.9, 0.2211], ["Si", 0.3, 0.6, 0.2211], ["Si", 0.4, 0.3, 0.2211], ["Si", 0.5, 1.0, 0.2211], ["Si", 0.6, 0.7, 0.2211], ["Si", 0.7, 0.4, 0.2211], ["Si", 0.8, 0.1, 0.2211], ["Si", 0.9, 0.8, 0.2211], ["Si", 1.0, 0.5, 0.2211], ["C", 0.15, 0.05, 0.1842], ["C", 0.45, 0.15, 0.1842], ["C", 0.35, 0.45, 0.1842], ["C", 0.65, 0.55, 0.1842], ["C", 0.55, 0.85, 0.1842], ["C", 0.85, 0.95, 0.1842], ["C", 0.75, 0.25, 0.1842], ["C", 0.05, 0.35, 0.1842], ["C", 0.95, 0.65, 0.1842], ["C", 0.25, 0.75, 0.1842], ["Si", 0.0, 0.0, 0.1474], ["Si", 0.3, 0.1, 0.1474], ["Si", 0.2, 0.4, 0.1474], ["Si", 0.5, 0.5, 0.1474], ["Si", 0.4, 0.8, 0.1474], ["Si", 0.7, 0.9, 0.1474], ["Si", 0.6, 0.2, 0.1474], ["Si", 0.9, 0.3, 0.1474], ["Si", 0.8, 0.6, 0.1474], ["Si", 0.1, 0.7, 0.1474], ["C", 0.25, 0.25, 0.1105], ["C", 0.35, 0.95, 0.1105], ["C", 0.45, 0.65, 0.1105], ["C", 0.55, 0.35, 0.1105], ["C", 0.65, 0.05, 0.1105], ["C", 0.75, 0.75, 0.1105], ["C", 0.85, 0.45, 0.1105], ["C", 0.95, 0.15, 0.1105], ["C", 0.05, 0.85, 0.1105], ["C", 0.15, 0.55, 0.1105], ["Si", 0.0976, 0.1978, 0.0707], ["Si", 0.2032, 0.8989, 0.0715], ["Si", 0.3021, 0.5967, 0.0753], ["Si", 0.4008, 0.299, 0.0752], ["Si", 0.4972, 0.9994, 0.0732], ["Si", 0.5978, 0.7004, 0.0741], ["Si", 0.7014, 0.3996, 0.0743], ["Si", 0.8043, 0.1014, 0.0721], ["Si", 0.902, 0.8016, 0.0742], ["Si", 0.998, 0.4983, 0.0744], ["C", 0.1549, 0.0462, 0.029], ["C", 0.4516, 0.1533, 0.0383], ["C", 0.3508, 0.447, 0.0385], ["C", 0.6495, 0.5501, 0.0387], ["C", 0.5437, 0.8481, 0.0347], ["C", 0.8571, 0.9491, 0.0352], ["C", 0.7527, 0.2543, 0.0356], ["C", 0.0428, 0.3516, 0.035], ["C", 0.95, 0.6496, 0.0392], ["C", 0.2547, 0.7406, 0.0378], ["Si", 0.0072, 0.9688, 0.9916], ["Si", 0.3078, 0.1302, 0.9969], ["Si", 0.1967, 0.4063, 0.0031], ["Si", 0.505, 0.4862, 0.0035], ["Si", 0.4008, 0.7684, 0.9978], ["Si", 0.7004, 0.9003, 0.0029], ["Si", 0.6029, 0.1963, 0.0017], ["Si", 0.8871, 0.3266, 0.9947], ["Si", 0.7959, 0.615, 0.0039], ["Si", 0.1047, 0.6835, 0.0043], ["O", 0.1128, 0.0534, 0.4644], ["O", 0.1231, 0.9127, 0.8111], ["O", 0.7498, 0.7569, 0.9766], ["Ho", 0.6726, 0.3897, 0.534], ["O", 0.9942, 0.3835, 0.753], ["O", 0.0624, 0.8129, 0.9734], ["Al", 0.7476, 0.6424, 0.5983], ["O", 0.3026, 0.021, 0.8779], ["O", 0.1194, 0.2683, 0.8237], ["Ho", 0.279, 0.7497, 0.7944], ["Ho", 0.9481, 0.8031, 0.548], ["Ho", 0.805, 0.5198, 0.7556], ["O", 0.8975, 0.1464, 0.7481], ["O", 0.8987, 0.6343, 0.6981], ["Ho", 0.2177, 0.395, 0.7337], ["O", 0.8877, 0.9822, 0.5852], ["O", 0.159, 0.477, 0.5848], ["O", 0.3235, 0.0408, 0.5011], ["O", 0.85, 0.9481, 0.4664], ["Al", 0.9309, 0.2882, 0.7027], ["O", 0.3655, 0.3011, 0.559], ["O", 0.8665, 0.6876, 0.7998], ["O", 0.9278, 0.6608, 0.6018], ["O", 0.6695, 0.7443, 0.6425], ["O", 0.0763, 0.3597, 0.6718], ["Ho", 0.7761, 0.0117, 0.8963], ["Ho", 0.6529, 0.1667, 0.8045], ["O", 0.4882, 0.7076, 0.8164], ["Al", 0.7693, 0.0693, 0.7025], ["O", 0.1912, 0.4503, 0.5026], ["O", 0.4435, 0.2161, 0.8228], ["O", 0.6692, 0.4786, 0.6018], ["O", 0.7267, 0.7643, 0.5542], ["O", 0.7579, 0.2555, 0.4662], ["O", 0.1644, 0.0725, 0.631], ["O", 0.8762, 0.4476, 0.5339], ["Ho", 0.8053, 0.3808, 0.8894], ["O", 0.244, 0.7079, 0.867], ["Al", 0.4516, 0.1507, 0.5408], ["Al", 0.04, 0.3953, 0.5466], ["O", 0.4635, 0.623, 0.9736], ["O", 0.8372, 0.4824, 0.9738], ["O", 0.1144, 0.7909, 0.4906], ["O", 0.6373, 0.7071, 0.7359], ["O", 0.5775, 0.8627, 0.4666], ["O", 0.1793, 0.8571, 0.5716], ["O", 0.6639, 0.0501, 0.9765], ["Ho", 0.2392, 0.2865, 0.6216], ["O", 0.403, 0.5996, 0.5818], ["O", 0.9732, 0.0152, 0.941], ["Al", 0.2585, 0.8702, 0.5194], ["O", 0.6497, 0.2062, 0.8872], ["O", 0.3655, 0.8678, 0.6556], ["O", 0.6213, 0.1307, 0.734], ["Ho", 0.492, 0.6547, 0.8851], ["O", 0.886, 0.1582, 0.6602], ["Al", 0.5701, 0.8218, 0.7791], ["Ho", 0.6407, 0.2839, 0.6429], ["O", 0.0238, 0.3294, 0.4652], ["O", 0.552, 0.3435, 0.9745], ["O", 0.275, 0.1798, 0.7366], ["Ho", 0.264, 0.1004, 0.8035], ["O", 0.6265, 0.1877, 0.5671], ["O", 0.9717, 0.5306, 0.8754], ["O", 0.7032, 0.5808, 0.8811], ["Ho", 0.117, 0.879, 0.887], ["O", 0.5152, 0.1857, 0.4839], ["O", 0.7658, 0.3702, 0.6984], ["O", 0.2298, 0.54, 0.7879], ["O", 0.3785, 0.4561, 0.8893], ["O", 0.424, 0.0057, 0.5777], ["Ho", 0.1788, 0.4804, 0.8543], ["O", 0.2438, 0.2734, 0.9734], ["O", 0.4149, 0.9158, 0.7627], ["O", 0.8995, 0.8314, 0.8738], ["Al", 0.4196, 0.9525, 0.9164], ["O", 0.8913, 0.2552, 0.9467], ["Ho", 0.435, 0.2491, 0.893], ["Al", 0.9499, 0.2504, 0.7982], ["O", 0.4292, 0.2641, 0.6604], ["O", 0.0415, 0.2376, 0.5749], ["Al", 0.2803, 0.9474, 0.6109], ["Al", 0.8552, 0.6618, 0.8584], ["Ho", 0.0657, 0.5753, 0.6507], ["O", 0.152, 0.5462, 0.9754], ["O", 0.7958, 0.3534, 0.813], ["Al", 0.7625, 0.7535, 0.6946], ["O", 0.3375, 0.8375, 0.9531], ["O", 0.2718, 0.5628, 0.6833], ["O", 0.9298, 0.6483, 0.4667], ["O", 0.6796, 0.939, 0.8075], ["Al", 0.3279, 0.4799, 0.5451], ["Ho", 0.4411, 0.6604, 0.6474], ["Ho", 0.899, 0.9144, 0.7902], ["O", 0.6424, 0.0485, 0.6559], ["Al", 0.9885, 0.107, 0.6119], ["O", 0.4066, 0.0935, 0.9539], ["Ho", 0.4345, 0.0612, 0.7006], ["Ho", 0.6584, 0.9562, 0.591], ["O", 0.4495, 0.4695, 0.4936], ["O", 0.5748, 0.8814, 0.9032], ["O", 0.6708, 0.55, 0.467], ["O", 0.8798, 0.1086, 0.837], ["O", 0.829, 0.9053, 0.716], ["O", 0.362, 0.7546, 0.4913]]}, "definitions": "The barrier for holes is the channel's valence edge less the insulator's, and that for electrons is the insulator's conduction edge less the channel's. By our own rule, the glass's valence edge passes over one filled level for every 20 anions, which in oxides usually puts it 0.2 to 0.7 eV under the highest, and with nitrogen can put it further. Its conduction edge passes over up to as many empty levels that are spread over fewer than ten atoms.", "run_times": ["r²SCAN and HSE06 on the channel's crystal in our DFT code (8 atoms): 9 s on 16 vCPUs (AMD EPYC).", "melt, quench and vibrations of the glass with PET-MAD, 6 runs (105 atoms): 2,509 to 5,559 s each on 4 vCPUs (AMD EPYC).", "r²SCAN relaxation of the glass in our DFT code, 6 runs (105 atoms): 148 to 268 s each on 16 vCPUs (AMD EPYC, Intel Xeon).", "levels of the glass in our DFT code, once with HSE06 and twice with dielectric-dependent PBE0, 6 runs (105 atoms): 164 to 646 s each on 16 vCPUs (AMD EPYC, Intel Xeon).", "melt and quench of the insulator on the channel with PET-MAD, 10 runs (235 atoms): 558 to 3,200 s each on 16 vCPUs (AMD EPYC, Intel Xeon).", "r²SCAN relaxation of the stack in our DFT code, 10 runs (235 atoms): 97 to 312 s each on 16 vCPUs (AMD EPYC, Intel Xeon)."]}